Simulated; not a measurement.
{"formula": "Rb3AcBi2S6", "space_group": "C2/m", "property": "refractive index and optical absorption", "method": {"name": "r²SCAN+rVV10 by independent particles, moved to HSE06's gap, without excitons, local fields, phonons or spin–orbit coupling", "program": "dft", "known_error": "In our tests on 54 crystals with direct gaps over 1.2 eV, it missed the refractive index measured below the gap by 3% on average, while Abbe numbers were about a quarter too high, and absorption near the edge was often only half the measured."}, "notes": ["If p, d or f levels of Bi form a band edge, spin–orbit coupling mixes them, which can brighten a weak or forbidden transition, though not one that parity forbids.", "The onsets share the error of HSE06's gap. In our tests on 56 compounds of Tl, Pb or Bi, HSE06 without spin–orbit coupling missed the measured gap by 0.5 eV on average, and was usually too wide.", "Coordinates of k are in the reciprocal axes of the conventional cell.", "The remaining notes are on the crystal's structure and ground state.", "Without spin–orbit coupling, the gap in r²SCAN+rVV10 of a compound of Pb, Bi or Po can be far wider than the real one, as it is in PbTe and Bi₂Te₃.", "With spin–orbit coupling a gap in r²SCAN+rVV10 is usually too narrow, so it needn't be nearer the real one than the gap without."], "caution": "Some of these results are doubtful; see the notes after them.", "values": {"refractive_index_at_long_wavelengths": 2.48, "electronic_permittivity": 6.14, "refractive_index_at_589_nm": 2.68, "refractive_index_at_589_nm_by_polarisation": {"perpendicular to the ab plane": 2.52, "along b": 2.75, "along a": 2.75}, "birefringence_at_long_wavelengths": 0.17, "birefringence_at_589_nm": 0.231, "abbe_number": 9.3, "onset_of_direct_absorption_at_1_per_μm_eV": 3.36, "onset_above_band_gap_eV": 0.35, "onset_of_direct_absorption_at_10_per_μm_eV": 3.43, "direct_absorption_at_589_nm_per_μm": 0, "efficiency_of_an_ideal_solar_cell_0.5_μm_thick_by_direct_absorption_percent": 2.0}, "structure": {"cell": {"a": 7.329, "b": 12.695, "c": 8.039, "beta": 107.72}, "sites": [["Rb", "2a", 0, 0, 0], ["Rb", "4g", 0, 0.3343, 0], ["Bi", "4h", 0, 0.1667, 0.5], ["Ac", "2d", 0, 0.5, 0.5], ["S", "4i", 0.2223, 0, 0.7043], ["S", "8j", 0.2412, 0.327, 0.7045]], "relaxed_in": "r²SCAN+rVV10", "starting_structure": "a calculated one from the Alexandria database"}, "ground_state": {"method": "r²SCAN+rVV10", "program": "dft", "energy_above_hull_meV_per_atom": 0, "magnetic_order": "none"}, "notes_on_the_results": {"notes": ["Every transition is moved up by 0.36 eV, which makes the least direct gap 3.01 eV, as in HSE06. That is also its band gap.", "The transition across r²SCAN+rVV10's least direct gap, at the zone-boundary point k = (0, 0, 0.5), is forbidden or nearly so: its Kane energy 2|p|²/m is under 0.01 eV. The first transition at that point whose mean Kane energy is 1 eV or more lies 0.85 eV higher.", "Direct absorption that is under 1 per μm, but can still matter in a thick piece, begins at the least direct gap of 3.01 eV.", "The polarisations' onsets lie close together: their spread, from where one reaches 1 per μm to where all do, is 0.02 eV.", "Up to 10 eV, the mean ε₂, smoothed by 0.1 eV, has peaks of 3.4 at 3.6 eV, 15 at 4.2 eV, 16 at 4.7 eV and 5.6 at 8.0 eV.", "Sunlight (AM1.5G) offers 1.8 mA/cm² above the band gap of 3.01 eV, of which a film 500 nm thick on a mirror, with no reflection at its front, absorbs 0.8. With only the radiative loss of a perfect absorber with that gap, a film's efficiency would be 2.0%.", "Spin–orbit coupling, which is left out, narrows the least direct gap by 0.67 eV, and may move the onsets by as much. The Abbe number would be lower, with the edge so near to blue light. A solar cell's efficiency could be far from this one."]}, "run_times": {"this_property": ["HSE06 single point with band energies (12 atoms, 30 k-points, bands at 6 k-points): 38 s on 16 vCPUs (Intel Xeon).", "r²SCAN+rVV10 single point with independent-particle optics, 2 runs (12 atoms, 48 k-points): 55 s (1 k-point for the optics, 39 empty bands) and 16 min (75 empty bands, k·p interpolation between the k-points) on 4 vCPUs (Intel Xeon).", "Together these used 77 vCPU-minutes."]}}